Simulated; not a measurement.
{"formula": "CaSn3Te4", "space_group": "Cmmm", "property": "band gap under pressure", "method": {"name": "r²SCAN+rVV10, from cells of slightly less and more volume with the shape and atoms relaxed, at 0 K", "program": "dft", "known_error": "In our tests of r²SCAN on nine mostly stiff crystals without moments, the gap's dE/d ln V was on average 1.0 eV from the measured one and its dE/dP 7 meV per GPa, though a soft crystal's error per GPa can be many times that."}, "notes": ["The remaining notes are on the crystal's structure and ground state.", "With spin–orbit coupling a gap in r²SCAN+rVV10 is usually too narrow, so it needn't be nearer the real one than the gap without."], "caution": "Some of these results are doubtful; see the notes after them.", "values": {"gap_slope_with_pressure_meV_per_GPa": -63.7, "gap_slope_with_log_volume_eV": 2.88, "least_direct_gap_slope_with_log_volume_eV": 2.65, "hydrostatic_bulk_modulus_GPa": 45.2}, "structure": {"cell": {"a": 9.003, "b": 12.719, "c": 4.484}, "sites": [["Ca", "2a", 0, 0, 0], ["Sn", "2b", 0.5, 0, 0], ["Sn", "4f", 0.25, 0.25, 0.5], ["Te", "4h", 0.2488, 0, 0.5], ["Te", "4i", 0, 0.2494, 0]], "relaxed_in": "r²SCAN+rVV10", "starting_structure": "a calculated one from the Alexandria database"}, "ground_state": {"method": "r²SCAN+rVV10", "program": "dft", "energy_above_hull_meV_per_atom": 30, "band_gap_eV": 0.25, "band_gap_with_spin_orbit_eV": 0.0, "magnetic_order": "none"}, "notes_on_the_results": {"notes": ["With 1% less and more volume (steps of 0.01 in ln V), and the shape and atoms relaxed, the pressure changes by +0.46 and −0.44 GPa, which is a bulk modulus of 45.2 GPa. Each 1% of volume changes a by 0.32%, b by 0.34% and c by 0.34%.", "The r²SCAN+rVV10 gap changes by −29 meV when squeezed and by +29 meV when stretched, so dE/d ln V is 2.88 eV and dE/dP is −63.7 meV per GPa.", "The least direct gap changes by −27 meV when squeezed and by +26 meV when stretched, so its dE/d ln V is 2.65 eV and its dE/dP is −58.6 meV per GPa.", "Spin–orbit coupling closes the gap in r²SCAN+rVV10, so these values, which leave it out, may be far off.", "The remaining notes are on the crystal's structure and ground state.", "In r²SCAN+rVV10, a gap as narrow as this crystal's is often half the real one, or less."]}, "run_times": {"this_property": ["r²SCAN+rVV10 relaxation in a fixed cell, 6 runs (8 atoms, 144 k-points): from 6 s (1 step) to 11 s (3 steps) on 16 vCPUs (AMD EPYC), summing to 53 s.", "r²SCAN+rVV10 single point with band energies, 3 runs (8 atoms, 96 k-points, bands at 102 k-points): 10 to 12 s each on 16 vCPUs (AMD EPYC), summing to 33 s.", "Together these used 23 vCPU-minutes."]}}